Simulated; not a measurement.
{"formula": "SrBeAsF", "space_group": "P4/nmm", "property": "electric field gradients and quadrupole couplings", "method": {"name": "r²SCAN", "program": "dft", "known_error": "In our tests on 74 crystals, 83 quadrupole couplings of various elements lay typically 10% from the measured ones, and within 25% four times in five, though small ones can be far off."}, "notes": ["The gradients are for atoms at rest. Vzz is the tensor's principal value of largest size. A coupling is the size of eQVzz/h, for the isotope's tabulated quadrupole moment Q (Stone, IAEA, INDC(NDS)-0833, 2021).", "The remaining notes are on the crystal's structure and ground state.", "The gap in r²SCAN is typically 20 to 30% too narrow, by our tests."], "structure": {"origin_choice": 2, "cell": {"a": 3.919, "c": 9.031}, "sites": [["Sr", "2c", 0.25, 0.25, 0.3371], ["Be", "2a", 0.75, 0.25, 0], ["As", "2c", 0.25, 0.25, 0.8551], ["F", "2b", 0.75, 0.25, 0.5]], "relaxed_in": "r²SCAN", "starting_structure": "a calculated one, made by putting other elements into a structure from the Materials Project or the Crystallography Open Database and relaxing it with the learned potential PET-OMat"}, "values": {"sites": {"Sr": {"Vzz_1e21_V_per_m2": -0.107, "asymmetry": 0.0, "isotope": "87Sr", "quadrupole_coupling_size_MHz": 0.793, "highest_NQR_line_MHz": 0.132}, "Be": {"Vzz_1e21_V_per_m2": -0.012, "asymmetry": 0.0, "isotope": "9Be", "quadrupole_coupling_size_MHz": 0.015, "highest_NQR_line_MHz": 0.007}, "As": {"Vzz_1e21_V_per_m2": -3.15, "asymmetry": 0.0, "Vzz_axis": "along c", "isotope": "75As", "quadrupole_coupling_size_MHz": 23.7, "highest_NQR_line_MHz": 11.8}, "F": {"Vzz_1e21_V_per_m2": 1.7, "asymmetry": 0.0}}}, "ground_state": {"method": "r²SCAN", "program": "dft", "energy_above_hull_meV_per_atom": 0, "magnetic_order": "none"}, "notes_on_the_results": {"notes": ["By Löwdin's projections, As's p orbital along the axis of Vzz holds 1.34 electrons, and the two across it 1.24 each on average. These counts move charge from anions to cations, so they compare only between sites with like neighbours, and to about 0.03 electron. In our tests an imbalance of under 0.2 electron followed the gradient poorly."]}, "run_times": {"this_property": ["r²SCAN single point with electric field gradients (8 atoms, 256 k-points): 4 s on 4 vCPUs (AMD EPYC).", "r²SCAN single point (8 atoms, 256 k-points): 4 s on 4 vCPUs (AMD EPYC).", "Together these used 32 vCPU-seconds."]}}